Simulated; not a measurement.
{"material": "amorphous SiO₂/largely crystalline HfO₂ with an oxide layer of 75% Rb and 25% Ti", "family": "dipole layers between amorphous silica and largely crystalline hafnia", "design": {"dopant": "Ti", "codopant": "Rb", "share": 75}, "added_cations_1e14_per_cm2": {"Rb": 5.44, "Ti": 1.81}, "method": "Learned potentials made this structure. NEP89 quenched the two films, and PET-MAD relaxed them, and then, with every mass set to 25 u, melted the middle of the stack at 5000 K, held it at 3200 K for 4.5 ps, cooled it to 1400 K in 9 ps and then to 100 K, and relaxed it. r²SCAN at 500 eV (PAW, Γ point, dipole correction) then relaxed it for up to 12 steps, towards 0.12 eV/Å. Atoms tagged 0 stayed where the potentials put them, and those tagged 2 moved as one body. The undoped stacks' and crystalline oxides' values were calculated beforehand in the DFT code, with the same PAW files. A threshold shift is the vacuum step of a blank, which is the same stack with a layer of HfO₂, less this stack's.", "check_against_measurements": "This method missed its check: for six elements, differences between mean shifts were 0.32 V off, where 0.25 was allowed and predicting no change gives 0.44. That supports a large change's direction, and not its size. The other quantities are unchecked. No measured shift was compared for Rb. Measured with Ti alone, in other stacks: about +0.25 V for 1 nm of its oxide (Maeng et al., Applied Physics Letters 96, 082905, 2010).", "limits": "There is no silicon channel, gate metal or fixed charge, and the layer was put at the interface by hand. The potentials have no explicit long-range electrostatics. PET-MAD's energies favour large dipoles more than r²SCAN's do, so it probably exaggerates differences between layers. The slab's free faces can set its gap. The melt's height is fixed by an assumed volume for each oxide, which the added thickness mostly repeats.", "note": "This is one small glass. Its step scatters from glass to glass by 0.6 to 1.2 V, depending on the layer, so only the mean of many is a prediction. A state's shares are as the DFT code divides it among the atoms, and another division would give other shares.", "zero_of_the_shifts": "The blank only adds HfO₂ to HfO₂, which should shift nothing, yet its vacuum step lies 0.26 ± 0.05 V from that of the stack with no layer, for an unknown cause. So the zero of these shifts is unsure by about that much, and those from the blank were mostly more negative than the measured ones.", "threshold_shift_of_all_cells_V": {"mean": -1.564, "standard_error": 0.106, "cells": 126, "mean_from_the_stack_with_no_layer": -1.302}, "r2SCAN": {"vacuum_step_hafnia_less_silica_eV": 0.573, "slab_gap_eV": 3.523, "highest_filled_state_shares": {"O": 0.95, "Si": 0.0, "Hf": 0.05, "Rb": 0.0, "Ti": 0.0}, "lowest_empty_state_shares": {"O": 0.66, "Si": 0.27, "Hf": 0.0, "Rb": 0.07, "Ti": 0.0}, "threshold_shift_V": -1.58, "largest_force_left_eV_per_angstrom": 0.086, "dopants": {"Rb": {"effective_coordination_number": 5.13, "oxygen_bond_angstrom": 2.941, "share_of_its_oxygens_on_Si": 0.88, "share_of_its_oxygens_on_Hf": 0.4}, "Ti": {"effective_coordination_number": 4.37, "oxygen_bond_angstrom": 1.861, "share_of_its_oxygens_on_Si": 0.11, "share_of_its_oxygens_on_Hf": 0.89}}, "Si_O_Si_bridges": 40, "oxygens_on_one_Si": 16, "O_O_bonds": 0}, "structure_from_the_learned_potentials": {"cell_angstrom": [10.5, 10.5, 29.0], "elements": "O Si O Si O O O O O O Si O Si O O O O Si O Si O O O Si O O Si O O O O Si Si Si O O Si O Si O O O O O O O Si Si Si O Si O Si Si O Si O O O O Si O Si Si O O O O O O Si O O Hf O O Hf Hf Hf Hf O Hf O O Hf O Hf Hf Hf Hf O Hf O O O Hf O O Hf Hf O O O O O O O O O O O Hf Hf O O O O O Hf O Hf Hf O Hf Hf O O O Hf O O O O O O O Hf O O O O O O O Rb O O O Rb Rb O Rb O Rb Ti Rb Ti O O", "tags": "011100111010010010100100011001100000111000110001110100000111101111111011211212222112122221111221122112222122121211212221211211122221121111121211111111111111111", "positions_angstrom": [[3.092, 1.121, 7.426], [2.307, 9.907, 15.442], [5.314, 6.183, 9.559], [6.137, 7.42, 10.345], [2.183, 6.984, 5.635], [3.866, 6.94, 7.676], [2.007, 2.466, 9.169], [1.701, 10.092, 13.88], [9.543, 2.95, 12.679], [9.058, 6.115, 8.344], [1.988, 0.862, 12.922], [5.565, 9.463, 7.268], [1.804, 0.98, 8.392], [10.242, 6.286, 10.474], [3.583, 2.873, 5.612], [0.832, 9.074, 6.274], [9.733, 2.172, 10.08], [8.568, 6.41, 6.834], [1.835, 10.277, 9.386], [7.041, 9.083, 7.83], [3.903, 4.361, 7.909], [3.699, 4.35, 17.66], [1.005, 6.893, 7.947], [4.42, 4.039, 6.395], [9.868, 6.897, 5.944], [3.429, 0.725, 12.11], [6.346, 8.741, 19.519], [9.535, 0.22, 5.266], [8.294, 2.97, 7.895], [0.116, 4.281, 8.69], [2.018, 0.821, 16.152], [8.001, 0.454, 5.798], [0.483, 0.132, 6.0], [3.167, 1.306, 5.821], [6.786, 10.088, 5.06], [8.024, 4.979, 6.211], [3.836, 2.336, 12.509], [8.64, 5.383, 12.562], [3.258, 5.671, 16.86], [7.524, 7.674, 7.076], [7.779, 2.079, 5.62], [0.487, 0.898, 7.447], [6.791, 8.708, 9.376], [7.876, 1.442, 20.244], [7.997, 10.326, 7.327], [5.934, 3.531, 6.602], [3.774, 6.914, 6.031], [9.251, 3.426, 9.137], [0.026, 2.492, 11.507], [2.692, 5.253, 9.786], [7.532, 3.424, 6.543], [5.227, 8.0, 11.471], [3.947, 5.738, 8.782], [5.308, 9.598, 5.671], [4.627, 8.132, 5.32], [0.841, 7.464, 6.423], [4.285, 0.281, 5.254], [8.414, 4.354, 10.172], [7.586, 6.81, 10.782], [0.691, 1.067, 11.949], [9.204, 4.248, 13.629], [4.343, 5.45, 5.567], [0.062, 5.912, 8.887], [8.73, 5.716, 10.997], [0.464, 10.213, 18.227], [3.643, 3.226, 11.136], [5.178, 2.629, 13.232], [1.083, 3.698, 11.238], [8.02, 3.774, 14.632], [1.712, 0.873, 5.189], [2.363, 3.638, 10.214], [1.452, 2.841, 18.39], [3.784, 3.129, 21.933], [9.435, 10.197, 19.782], [9.33, 4.449, 16.979], [8.984, 8.375, 23.888], [4.611, 8.322, 16.585], [10.281, 3.124, 23.516], [2.37, 8.377, 22.415], [5.033, 3.125, 23.517], [6.504, 10.125, 22.125], [6.845, 1.544, 18.448], [7.745, 8.48, 20.272], [9.033, 6.624, 21.93], [1.5, 8.466, 18.358], [8.984, 1.377, 23.887], [10.281, 6.624, 23.515], [10.282, 10.124, 23.516], [7.618, 1.374, 22.412], [10.429, 5.862, 16.211], [8.201, 6.593, 18.265], [3.97, 10.353, 19.785], [5.491, 5.618, 19.47], [9.033, 10.123, 21.93], [3.735, 8.377, 23.891], [3.879, 6.643, 19.909], [7.112, 1.549, 16.457], [3.734, 4.881, 23.892], [2.368, 4.878, 22.416], [3.183, 3.154, 19.333], [9.884, 1.959, 15.711], [0.925, 4.875, 23.938], [3.734, 1.378, 23.89], [8.984, 4.876, 23.888], [1.256, 6.626, 22.127], [3.187, 6.952, 17.97], [9.035, 3.125, 21.929], [6.178, 8.374, 23.936], [8.27, 9.872, 18.058], [6.506, 3.124, 22.127], [6.413, 8.571, 15.708], [5.032, 10.124, 23.517], [0.523, 1.499, 17.304], [6.089, 7.987, 18.095], [6.177, 1.374, 23.938], [2.822, 4.938, 20.279], [1.255, 3.125, 22.128], [1.256, 10.127, 22.128], [7.619, 4.874, 22.412], [9.116, 2.11, 18.156], [2.368, 1.376, 22.416], [9.654, 6.488, 19.774], [2.548, 8.389, 20.184], [7.618, 8.375, 22.412], [7.922, 8.248, 16.952], [4.775, 1.886, 18.856], [5.976, 10.306, 19.257], [3.784, 10.126, 21.932], [5.032, 6.624, 23.516], [6.505, 6.624, 22.125], [3.784, 6.628, 21.932], [6.876, 3.579, 17.943], [8.023, 4.795, 20.226], [0.926, 8.375, 23.94], [0.012, 1.3, 20.325], [2.713, 1.324, 20.283], [9.675, 2.999, 19.947], [5.046, 8.351, 20.376], [0.063, 4.79, 20.034], [0.926, 1.374, 23.94], [3.523, 9.532, 18.029], [6.177, 4.874, 23.938], [3.903, 9.622, 15.211], [10.403, 4.977, 14.369], [4.459, 10.307, 9.837], [1.914, 5.516, 16.034], [4.39, 6.411, 15.891], [1.722, 8.623, 16.224], [9.902, 9.608, 10.076], [5.954, 5.458, 13.651], [2.45, 2.343, 13.498], [2.66, 7.341, 12.842], [0.419, 6.781, 18.09], [4.345, 2.351, 15.888], [7.04, 5.155, 18.759], [6.634, 0.296, 13.936], [8.468, 2.896, 16.288], [10.397, 8.404, 19.93], [9.282, 7.452, 15.803]]}, "structure_after_r2SCAN": {"cell_angstrom": [10.5, 10.5, 29.0], "elements": "O Si O Si O O O O O O Si O Si O O O O Si O Si O O O Si O O Si O O O O Si Si Si O O Si O Si O O O O O O O Si Si Si O Si O Si Si O Si O O O O Si O Si Si O O O O O O Si O O Hf O O Hf Hf Hf Hf O Hf O O Hf O Hf Hf Hf Hf O Hf O O O Hf O O Hf Hf O O O O O O O O O O O Hf Hf O O O O O Hf O Hf Hf O Hf Hf O O O Hf O O O O O O O Hf O O O O O O O Rb O O O Rb Rb O Rb O Rb Ti Rb Ti O O", "tags": "011100111010010010100100011001100000111000110001110100000111101111111011211212222112122221111221122112222122121211212221211211122221121111121211111111111111111", "positions_angstrom": [[3.092, 1.121, 7.426], [2.633, 10.096, 15.442], [5.33, 6.173, 9.533], [6.165, 7.394, 10.342], [2.183, 6.984, 5.635], [3.866, 6.94, 7.676], [2.014, 2.464, 9.161], [1.944, 10.229, 13.909], [9.697, 3.067, 12.753], [9.058, 6.115, 8.344], [2.147, 0.99, 12.929], [5.565, 9.463, 7.268], [1.804, 0.98, 8.392], [10.274, 6.3, 10.442], [3.583, 2.873, 5.612], [0.832, 9.074, 6.274], [9.754, 2.192, 10.139], [8.568, 6.41, 6.834], [1.822, 10.264, 9.366], [7.041, 9.083, 7.83], [3.903, 4.361, 7.909], [4.062, 4.56, 17.632], [1.005, 6.893, 7.947], [4.42, 4.039, 6.395], [9.868, 6.897, 5.944], [3.562, 0.873, 12.071], [6.724, 8.938, 19.528], [9.535, 0.22, 5.266], [8.294, 2.97, 7.895], [0.102, 4.272, 8.656], [2.338, 1.013, 16.13], [8.001, 0.454, 5.798], [0.483, 0.132, 6.0], [3.167, 1.306, 5.821], [6.786, 10.088, 5.06], [8.024, 4.979, 6.211], [3.962, 2.481, 12.453], [8.814, 5.482, 12.573], [3.579, 5.884, 16.868], [7.524, 7.674, 7.076], [7.779, 2.079, 5.62], [0.487, 0.898, 7.447], [6.814, 8.691, 9.37], [8.26, 1.655, 20.247], [7.997, 10.326, 7.327], [5.934, 3.531, 6.602], [3.774, 6.914, 6.031], [9.257, 3.417, 9.157], [0.096, 2.544, 11.545], [2.658, 5.277, 9.725], [7.532, 3.424, 6.543], [5.276, 7.974, 11.476], [3.947, 5.738, 8.782], [5.308, 9.598, 5.671], [4.627, 8.132, 5.32], [0.841, 7.464, 6.423], [4.285, 0.281, 5.254], [8.441, 4.359, 10.197], [7.609, 6.783, 10.778], [0.806, 1.14, 11.987], [9.436, 4.413, 13.684], [4.343, 5.45, 5.567], [0.068, 5.902, 8.874], [8.788, 5.729, 11.002], [0.82, 10.411, 18.218], [3.714, 3.324, 11.058], [5.313, 2.808, 13.144], [1.129, 3.746, 11.202], [8.261, 3.994, 14.71], [1.712, 0.873, 5.189], [2.392, 3.662, 10.178], [1.866, 3.029, 18.339], [4.184, 3.339, 21.941], [9.823, 10.404, 19.797], [9.631, 4.657, 17.039], [9.384, 8.585, 23.895], [4.948, 8.545, 16.587], [10.681, 3.334, 23.523], [2.77, 8.587, 22.422], [5.433, 3.335, 23.525], [6.905, 10.335, 22.133], [7.202, 1.714, 18.466], [8.129, 8.684, 20.272], [9.433, 6.834, 21.938], [1.852, 8.664, 18.379], [9.384, 1.587, 23.895], [10.681, 6.834, 23.523], [10.682, 10.334, 23.524], [8.018, 1.585, 22.42], [10.719, 6.051, 16.274], [8.566, 6.822, 18.262], [4.329, 10.527, 19.803], [5.88, 5.832, 19.433], [9.433, 10.334, 21.938], [4.135, 8.588, 23.899], [4.267, 6.844, 19.918], [7.445, 1.718, 16.468], [4.135, 5.091, 23.899], [2.769, 5.088, 22.424], [3.569, 3.348, 19.328], [10.231, 2.215, 15.71], [1.325, 5.085, 23.946], [4.135, 1.588, 23.898], [9.384, 5.086, 23.896], [1.656, 6.837, 22.134], [3.529, 7.146, 17.985], [9.435, 3.335, 21.937], [6.578, 8.584, 23.943], [8.625, 10.085, 18.07], [6.906, 3.334, 22.134], [6.75, 8.809, 15.705], [5.432, 10.334, 23.524], [0.866, 1.708, 17.306], [6.443, 8.216, 18.086], [6.577, 1.584, 23.946], [3.23, 5.135, 20.276], [1.655, 3.335, 22.136], [1.656, 10.337, 22.135], [8.019, 5.085, 22.42], [9.48, 2.299, 18.153], [2.768, 1.586, 22.424], [10.013, 6.688, 19.789], [2.948, 8.618, 20.179], [8.018, 8.585, 22.42], [8.258, 8.479, 16.948], [5.156, 2.098, 18.838], [6.337, 10.503, 19.296], [4.184, 10.336, 21.94], [5.432, 6.834, 23.524], [6.905, 6.834, 22.133], [4.184, 6.838, 21.939], [7.258, 3.752, 17.958], [8.401, 5.017, 20.218], [1.326, 8.585, 23.947], [0.395, 1.518, 20.296], [3.108, 1.531, 20.286], [10.03, 3.212, 19.961], [5.442, 8.534, 20.398], [0.438, 4.998, 20.035], [1.326, 1.584, 23.947], [3.894, 9.73, 18.018], [6.577, 5.084, 23.945], [4.232, 9.851, 15.202], [10.65, 5.196, 14.356], [4.409, 10.163, 9.896], [2.221, 5.721, 16.041], [4.67, 6.642, 15.866], [2.086, 8.797, 16.225], [10.009, 9.524, 10.31], [6.15, 5.617, 13.636], [2.589, 2.496, 13.45], [2.502, 7.058, 13.524], [0.769, 6.976, 18.09], [4.662, 2.544, 15.888], [7.429, 5.351, 18.738], [6.817, 0.517, 13.97], [8.787, 3.076, 16.337], [10.786, 8.606, 19.936], [9.613, 7.647, 15.8]]}, "run_times": ["melt and quench of 2 cells with the learned potential PET-MAD, 64 runs (159 atoms): 2,963 to 5,869 s each on 4 vCPUs (AMD EPYC, Intel Xeon).", "r²SCAN relaxation, 126 runs (159 atoms): 98 to 1,283 s each on 16 vCPUs (AMD EPYC, Intel Xeon).", "HSE06 single point, 4 runs (159 atoms): 597 to 708 s each on 16 vCPUs (AMD EPYC)."]}